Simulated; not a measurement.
{"property": "segregation of a dopant, solute or vacancy to a planar fault", "host": "Re", "host_structure": "hcp", "fault": "I2 stacking fault on (0 0 0 1)", "guest": "Be on a site of Re", "series": ["Guests on sites of Re at the I2 stacking fault on (0 0 0 1) in hcp Re"], "definition": "A segregation energy is that of the cell with the guest at a site, less that with it at the reference, 12.3 Å from the fault's middle. A negative one means that the fault binds the guest.", "method": "r²SCAN, with plane waves and PAW, in a fixed periodic cell of 144 sites, in which the faults lie 27 Å apart and the guest 9.6 Å from its images. The learned potential PET-MAD, which knows no charge, relaxed 15 starts, with the guest or its neighbours pushed off each site. r²SCAN relaxed every atom, from each ideal site, keeping each start's symmetry. The plane waves faded out smoothly about a cutoff of 420 eV, with Gaussian smearing of 0.2 eV, and energies are taken to zero width. It was relaxed on 4×4×1 k-points, and its energy is on 7×7×2. The DFT code's search for lower electronic states ran on each final structure, on the coarser mesh, and included magnetic ones. PBEsol and RPBE repeated the main sites as single points on r²SCAN's structures, at 330 and 330 eV. The structures were scaled by 0.997 for PBEsol and 1.009 for RPBE, which brings the pure host to that functional's own volume. There is no spin–orbit coupling, and no vibration or temperature. Neighbours are listed out to 3.34 Å, or to 1.22 times the nearest one's distance if that is more.", "known_errors": "No segregation energy has been checked directly. The changes that they imply in an intrinsic fault's energy missed their check against four measured alloys of Cu and Ag, with 5 to 10% of solute: all fell, as measured, but the median error was 75% (8 mJ/m²), and the three of Cu fell too far. Wider or longer cells, or denser k-meshes, moved the energies of ten substitutional solutes in nonmagnetic elemental metals by 0.005 eV (5%) on average, and at most by 0.02. Larger cells weren't tried in compounds. A search with three times the starts and no symmetry changed one of 13 cases drawn at random, none of them an interstitial, by over 0.01 eV. That was Ni in TiN, by 0.06, which can leave its site in several directions. A metal's expansion is an estimate, corrected by the finer mesh's stress and a guessed stiffness, and can differ by 0.05 Å from its relaxed structure's.", "doubts": ["Some of these results are doubtful; see the notes after them."], "segregation_energy_on_the_site_nearest_the_fault's_middle_eV": {"r2SCAN": 0.211, "PBEsol": 0.203, "RPBE": 0.189}, "agreement": "The methods agree on the sign. They span 0.022, or 11% of their mean size.", "lowest_site_near_the_fault": {"height_ang": -3.36, "segregation_energy_eV": {"r2SCAN": 0.028, "PBEsol": 0.034, "RPBE": 0.026}}, "sites": [{"height_ang": -1.11, "segregation_energy_eV": {"r2SCAN": 0.211, "PBEsol": 0.203, "RPBE": 0.189}, "r2SCAN": {"without_the_guest": {"stacking": "cubic", "neighbours_ang": "3 Re at 2.731, 9 Re at 2.759", "bader_charge_e": -0.03}, "neighbours_ang": "3 Re at 2.707, 3 Re at 2.729, 4 Re at 2.754, 2 Re at 2.758", "move_off_the_site_ang": 0.02, "bader_charge_e": 1.37, "segregation_on_the_coarser_mesh_eV": 0.208}}, {"height_ang": -3.36, "segregation_energy_eV": {"r2SCAN": 0.028, "PBEsol": 0.034, "RPBE": 0.026}, "r2SCAN": {"without_the_guest": {"stacking": "hexagonal", "neighbours_ang": "3 Re at 2.728, 9 Re at 2.759", "bader_charge_e": 0.03}, "neighbours_ang": "3 Re at 2.700, 3 Re at 2.724, 2 Re at 2.742, 4 Re at 2.749", "move_off_the_site_ang": 0.05, "bader_charge_e": 1.35, "segregation_on_the_coarser_mesh_eV": 0.049}}, {"height_ang": -5.58, "segregation_energy_eV": {"r2SCAN": 0.082}, "r2SCAN": {"without_the_guest": {"stacking": "hexagonal", "neighbours_ang": "3 Re at 2.728, 3 Re at 2.749, 6 Re at 2.759", "bader_charge_e": 0.0}, "neighbours_ang": "6 Re at 2.702, 2 Re at 2.742, 4 Re at 2.748", "move_off_the_site_ang": 0.01, "bader_charge_e": 1.34, "segregation_on_the_coarser_mesh_eV": 0.086}}, {"height_ang": -10.04, "segregation_energy_eV": {"r2SCAN": 0.031}, "r2SCAN": {"without_the_guest": {"stacking": "hexagonal", "neighbours_ang": "3 Re at 2.735, 3 Re at 2.747, 6 Re at 2.759", "bader_charge_e": 0.0}, "neighbours_ang": "4 Re at 2.699, 2 Re at 2.704, 6 Re at 2.745", "move_off_the_site_ang": 0.01, "bader_charge_e": 1.34, "segregation_on_the_coarser_mesh_eV": 0.038}}, {"height_ang": -12.28, "role": "the reference", "stands_at_eV": 0.0, "r2SCAN": {"without_the_guest": {"stacking": "hexagonal", "neighbours_ang": "3 Re at 2.735, 3 Re at 2.747, 6 Re at 2.759", "bader_charge_e": 0.0}, "neighbours_ang": "4 Re at 2.700, 2 Re at 2.704, 6 Re at 2.743", "move_off_the_site_ang": 0.01, "bader_charge_e": 1.34}}], "change_in_the_fault's_energy_for_each_percent_of_those_sites_mJ_per_m2": {"about": "It's an estimate for dilute guests spread at random, with no segregation. One part sums the energies on the 6 atomic planes of Re nearest the fault, and is uncertain by about 4.5, from the reference alone. The other is from the clean fault's energies in the DFT code under biaxial strains of ±2%, as each per cent changes the lattice by −0.085%, taken as alike along all axes.", "r2SCAN": 15.9, "its_parts": {"from_the_sites": 15.6, "from_the_lattice": 0.3}}, "relaxation_volume_at_the_reference_from_the_cell's_pressure_r2SCAN_ang3": -3.8, "clean_fault_r2SCAN": {"energy_mJ_per_m2": 201, "expansion_along_the_normal_ang": 0.01, "volume_for_each_site_ang3": 14.71}, "perfect_crystal_r2SCAN": {"space_group": "P6_3/mmc (194)", "unstrained_cell_to_which_the_indices_refer": {"a_ang": 2.759, "b_ang": 2.759, "c_ang": 4.461, "alpha": 90.0, "beta": 90.0, "gamma": 120.0}, "bulk_modulus_at_fixed_shape_and_sites_GPa": 387}, "structures_r2SCAN": {"about": "The atoms are those nearest the guest, in Å from it, with z along the fault's normal.", "cell_ang": [[8.276, -4.778, 0.0], [0.0, 9.557, 0.0], [-1.379, -0.796, 26.776]], "at_a_height_of_-1.11_ang": ["Be 0.000 0.000 0.000", "Re -0.002 -1.590 2.190", "Re -1.378 0.793 2.190", "Re 1.375 0.794 2.194", "Re -1.347 -0.778 -2.241", "Re 0.001 1.555 -2.244", "Re 1.347 -0.776 -2.244", "Re 1.375 2.385 -0.040", "Re 2.753 -0.002 -0.040", "Re 1.375 -2.387 -0.039", "Re -1.380 2.384 -0.039", "Re -1.382 -2.386 -0.040", "Re -2.757 -0.004 -0.040", "Re 2.756 -1.591 2.193", "Re 0.000 3.183 2.193", "Re -2.760 -1.593 2.193", "Re 0.001 -3.204 -2.261", "Re -2.775 1.603 -2.261", "Re 2.777 1.603 -2.264", "Re -0.004 -0.002 -4.570", "Re -1.384 -0.799 4.428", "Re -0.006 1.589 4.441", "Re 1.373 -0.800 4.441", "Re 1.381 -3.988 2.203", "Re -2.763 3.190 2.203", "Re -1.387 -3.990 2.203", "Re -4.149 0.794 2.203", "Re 4.129 2.384 0.006", "Re -0.002 -4.773 0.005", "Re -4.135 2.384 0.005"], "at_the_reference": ["Be 0.000 0.000 0.000", "Re 1.353 0.781 2.198", "Re -0.005 -1.567 2.199", "Re -1.359 0.779 2.199", "Re 1.349 0.779 -2.207", "Re -0.005 -1.563 -2.206", "Re -1.356 0.777 -2.206", "Re 1.353 -2.385 -0.012", "Re -1.389 2.364 -0.012", "Re -1.350 -2.388 -0.011", "Re -2.743 0.024 -0.011", "Re 1.395 2.364 -0.011", "Re 2.745 0.026 -0.011", "Re 2.765 -1.602 2.222", "Re -0.004 3.195 2.222", "Re -2.775 -1.602 2.225", "Re 2.766 -1.602 -2.235", "Re -0.004 3.197 -2.235", "Re -2.778 -1.604 -2.239", "Re -0.002 -0.001 4.516", "Re -0.001 0.000 -4.555", "Re 2.751 3.182 -2.229", "Re 4.131 0.792 -2.229", "Re -4.123 -2.380 -0.003", "Re 1.376 -3.980 2.221", "Re -2.759 3.182 2.221", "Re -1.384 -3.981 2.219", "Re -4.139 0.792 2.219", "Re 0.002 4.764 -0.004", "Re 4.127 -2.381 -0.004"]}, "notes_on_the_results": {"doubts": ["The two farthest sites differ by 0.031 eV, or 15% of the largest energy near the fault, so the reference is that uncertain."]}, "run_times": ["r²SCAN relaxation of the perfect crystal, in the DFT code (2 atoms): 23 s on 8 vCPUs (AMD EPYC).", "r²SCAN relaxation of a fault, with single points of it and of the perfect crystal, in the DFT code (12 atoms): 305 s on 16 vCPUs (AMD EPYC).", "a search of a guest's sites and forms on the learned potential PET-MAD (144 atoms): 56 s on 16 vCPUs (AMD EPYC).", "r²SCAN runs of the wide cell without a guest, in the DFT code, 2 runs (144 atoms): 249 to 672 s each on 16 vCPUs (AMD EPYC, Intel Xeon 6975P-C).", "r²SCAN relaxation and single point of a guest at one site, in the DFT code, 5 runs (144 atoms): 2,347 to 11,493 s each on 16 vCPUs (AMD EPYC, AMD EPYC 9755, Intel Xeon).", "PBEsol search for the perfect crystal's volume, in the DFT code (2 atoms): 11 s on 8 vCPUs (AMD EPYC).", "PBEsol single points on r²SCAN's structures, in the DFT code, 3 runs (144 atoms): 1,258 to 1,556 s each on 16 vCPUs (AMD EPYC 9755, Intel Xeon).", "RPBE search for the perfect crystal's volume, in the DFT code (2 atoms): 14 s on 8 vCPUs (AMD EPYC).", "RPBE single points on r²SCAN's structures, in the DFT code, 3 runs (144 atoms): 1,662 to 2,588 s each on 16 vCPUs (AMD EPYC 9755, Intel Xeon)."]}